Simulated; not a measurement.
{"formula": "CoGe13Si17P", "space_group": "Pm", "property": "electric field gradients and quadrupole couplings", "method": {"name": "r²SCAN", "program": "dft", "known_error": "In our tests on 74 crystals, 83 quadrupole couplings of various elements lay typically 10% from the measured ones, and within 25% four times in five, though small ones can be far off."}, "notes": ["The gradients are for atoms at rest. Vzz is the tensor's principal value of largest size. A coupling is the size of eQVzz/h, for the isotope's tabulated quadrupole moment Q (Stone, IAEA, INDC(NDS)-0833, 2021). A site's number counts its element's sites in the structure's order.", "The remaining notes are on the crystal's structure and ground state.", "r²SCAN puts the magnetic metals Cr, Fe and Co too low in energy beside many of their compounds, so one that has been made can seem unstable, most of all where that element is among its competing phases."], "caution": "Some of these results are doubtful; see the notes after them.", "structure": {"cell": {"a": 5.494, "b": 3.912, "c": 30.805, "beta": 90.03}, "sites": [["Co", "1a", -0.0013, 0, 0], ["Ge", "1a", 0.0463, 0, 0.6251], ["Ge", "1a", 0.0491, 0, 0.8825], ["Ge", "1a", 0.0589, 0, 0.1159], ["Ge", "1a", 0.2947, 0, 0.4347], ["Ge", "1a", 0.2957, 0, 0.6912], ["Ge", "1b", 0.5432, 0.5, 0.943], ["Ge", "1b", 0.5453, 0.5, 0.1826], ["Ge", "1b", 0.5572, 0.5, 0.4346], ["Ge", "1b", 0.5565, 0.5, 0.6899], ["Ge", "1b", 0.7943, 0.5, 0.1175], ["Ge", "1b", 0.8051, 0.5, 0.2469], ["Ge", "1b", 0.8059, 0.5, 0.5005], ["Ge", "1b", 0.806, 0.5, 0.7555], ["Si", "1a", 0.0475, 0, 0.3702], ["Si", "1a", 0.0568, 0, 0.4999], ["Si", "1a", 0.0568, 0, 0.2456], ["Si", "1a", 0.0564, 0, 0.7562], ["Si", "1a", 0.2816, 0, 0.9502], ["Si", "1a", 0.2951, 0, 0.182], ["Si", "1a", 0.2944, 0, 0.0485], ["Si", "1a", 0.3038, 0, 0.3085], ["Si", "1a", 0.3053, 0, 0.5622], ["Si", "1a", 0.3053, 0, 0.8185], ["Si", "1b", 0.547, 0.5, 0.5632], ["Si", "1b", 0.5475, 0.5, 0.3096], ["Si", "1b", 0.5472, 0.5, 0.0539], ["Si", "1b", 0.5473, 0.5, 0.8182], ["Si", "1b", 0.7958, 0.5, 0.6252], ["Si", "1b", 0.796, 0.5, 0.8798], ["Si", "1b", 0.8045, 0.5, 0.3707], ["P", "1b", 0.8347, 0.5, 1]], "relaxed_in": "r²SCAN", "starting_structure": "a calculated one from the Open Quantum Materials Database"}, "values": {"sites": {"Co": {"Vzz_1e21_V_per_m2": -3.6, "asymmetry": 0.5, "Vzz_axis": "along b", "isotope": "59Co", "quadrupole_coupling_size_MHz": 36.5, "highest_NQR_line_MHz": 7.63}, "Ge1": {"Vzz_1e21_V_per_m2": 2.6, "asymmetry": 0.26, "isotope": "73Ge", "quadrupole_coupling_size_MHz": 12.3, "highest_NQR_line_MHz": 2.04}, "Ge2": {"Vzz_1e21_V_per_m2": 1.77, "asymmetry": 0.41, "isotope": "73Ge", "quadrupole_coupling_size_MHz": 8.41, "highest_NQR_line_MHz": 1.38}, "Ge3": {"Vzz_1e21_V_per_m2": null}, "Ge4": {"Vzz_1e21_V_per_m2": -1.35, "asymmetry": 0.75, "isotope": "73Ge", "quadrupole_coupling_size_MHz": 6.4, "highest_NQR_line_MHz": 1.02}, "Ge5": {"Vzz_1e21_V_per_m2": 1.8, "asymmetry": 0.94, "isotope": "73Ge", "quadrupole_coupling_size_MHz": 8.54, "highest_NQR_line_MHz": 1.31}, "Ge6": {"Vzz_1e21_V_per_m2": 7.95, "asymmetry": 0.27, "isotope": "73Ge", "quadrupole_coupling_size_MHz": 37.7, "highest_NQR_line_MHz": 6.24}, "Ge7": {"Vzz_1e21_V_per_m2": -2.27, "asymmetry": 0.87, "isotope": "73Ge", "quadrupole_coupling_size_MHz": 10.8, "highest_NQR_line_MHz": 1.68}, "Ge8": {"Vzz_1e21_V_per_m2": -1.92, "asymmetry": 0.53, "isotope": "73Ge", "quadrupole_coupling_size_MHz": 9.11, "highest_NQR_line_MHz": 1.48}, "Ge9": {"Vzz_1e21_V_per_m2": -1.95, "asymmetry": 0.72, "isotope": "73Ge", "quadrupole_coupling_size_MHz": 9.22, "highest_NQR_line_MHz": 1.47}, "Ge10": {"Vzz_1e21_V_per_m2": -2.01, "asymmetry": 0.11, "isotope": "73Ge", "quadrupole_coupling_size_MHz": 9.52, "highest_NQR_line_MHz": 1.59}, "Ge11": {"Vzz_1e21_V_per_m2": 2.26, "asymmetry": 0.01, "isotope": "73Ge", "quadrupole_coupling_size_MHz": 10.7, "highest_NQR_line_MHz": 1.79}, "Ge12": {"Vzz_1e21_V_per_m2": 2.34, "asymmetry": 0.15, "isotope": "73Ge", "quadrupole_coupling_size_MHz": 11.1, "highest_NQR_line_MHz": 1.85}, "Ge13": {"Vzz_1e21_V_per_m2": 2.28, "asymmetry": 0.24, "isotope": "73Ge", "quadrupole_coupling_size_MHz": 10.8, "highest_NQR_line_MHz": 1.8}, "Si1": {"Vzz_1e21_V_per_m2": 0.84, "asymmetry": 0.1}, "Si2": {"Vzz_1e21_V_per_m2": -0.8, "asymmetry": 0.23}, "Si3": {"Vzz_1e21_V_per_m2": -0.68, "asymmetry": 0.9}, "Si4": {"Vzz_1e21_V_per_m2": -0.77, "asymmetry": 0.36}, "Si5": {"Vzz_1e21_V_per_m2": -2.38, "asymmetry": 0.36}, "Si6": {"Vzz_1e21_V_per_m2": -0.69, "asymmetry": 0.77}, "Si7": {"Vzz_1e21_V_per_m2": 2.02, "asymmetry": 0.99}, "Si8": {"Vzz_1e21_V_per_m2": 0.06, "asymmetry": 0.82}, "Si9": {"Vzz_1e21_V_per_m2": 0.89, "asymmetry": 0.28}, "Si10": {"Vzz_1e21_V_per_m2": 1.08, "asymmetry": 0.07}, "Si11": {"Vzz_1e21_V_per_m2": 0.82, "asymmetry": 0.4}, "Si12": {"Vzz_1e21_V_per_m2": 0.73, "asymmetry": 0.64}, "Si13": {"Vzz_1e21_V_per_m2": 2.02, "asymmetry": 0.05}, "Si14": {"Vzz_1e21_V_per_m2": 0.74, "asymmetry": 0.33}, "Si15": {"Vzz_1e21_V_per_m2": -0.84, "asymmetry": 0.09}, "Si16": {"Vzz_1e21_V_per_m2": -1.04, "asymmetry": 0.21}, "Si17": {"Vzz_1e21_V_per_m2": 0.7, "asymmetry": 0.49}, "P": {"Vzz_1e21_V_per_m2": -6.48, "asymmetry": 0.31}}}, "ground_state": {"method": "r²SCAN", "program": "dft", "energy_above_hull_meV_per_atom": 69, "magnetic_order": "none"}, "notes_on_the_results": {"notes": ["In 10²¹ V/m², Vzz comes out as +0.47 (asymmetry 0.89) at Ge3. That isn't given as a value, since it changes much with the k-points.", "By Löwdin's projections, Co's d orbitals hold 8.01 electrons, and dxy + dx²−y² − (dxz + dyz)/2 − dz² is +0.16, with z along the axis of Vzz. These counts move charge from anions to cations, so they compare only between sites with like neighbours, and to about 0.03 electron. A positive imbalance makes Vzz more positive, but uneven p orbitals, which aren't counted, often outweigh it.", "At Ge1, Ge2, Ge4, Ge5, Ge6, Ge7, Ge8, Ge9, Ge10, Ge11, Ge12, Ge13, Si1, Si2, Si3, Si4, Si5, Si6, Si7, Si8, Si9, Si10, Si11, Si12, Si13, Si14, Si15, Si16, Si17 and P, a coarser mesh of k-points may change the gradient by up to a quarter, or by 0.04 × 10²¹ V/m² where it is small.", "Where the asymmetry is near 1, Vzz's sign and axis say little."]}, "run_times": {"this_property": ["r²SCAN single point with electric field gradients, 2 runs (32 atoms): 43 s (80 k-points) and 66 s (160 k-points) on 16 vCPUs (AMD EPYC).", "r²SCAN single point (32 atoms, 140 k-points): 77 s on 16 vCPUs (AMD EPYC).", "Together these used 50 vCPU-minutes."]}}